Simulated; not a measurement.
{"formula": "BiGaO3", "space_group": "P4mm", "property": "refractive index and optical absorption", "method": {"name": "r²SCAN with spin–orbit coupling, by independent particles, with the shift that would give HSE06's gap without the coupling, and without excitons, local fields or phonons", "program": "dft", "known_error": "In our tests it missed 15 measured gaps of compounds of Tl, Pb or Bi by 0.4 eV on average, mostly too low, and eight refractive indices were 4% too high."}, "notes": ["Each transition is smeared by 0.1 eV, which limits how well an onset is placed.", "The remaining notes are on the crystal's structure and ground state.", "With spin–orbit coupling a gap in r²SCAN is usually too narrow, so it needn't be nearer the real one than the gap without."], "caution": "The crystal's structure or ground state is in some doubt; see the notes after the results.", "structure": {"cell": {"a": 3.675, "c": 4.746}, "sites": [["Bi", "1a", 0, 0, 0], ["Ga", "1b", 0.5, 0.5, 0.4394], ["O", "1b", 0.5, 0.5, 0.8218], ["O", "2c", 0.5, 0, 0.2947]], "relaxed_in": "r²SCAN", "starting_structure": "a calculated one from the Open Quantum Materials Database"}, "values": {"refractive_index_at_long_wavelengths": 2.32, "electronic_permittivity": 5.37, "refractive_index_at_589_nm": 2.42, "refractive_index_at_589_nm_by_polarisation": {"across c": 2.5, "along c": 2.26}, "birefringence_at_long_wavelengths": 0.189, "birefringence_at_589_nm": 0.237, "abbe_number": 16, "onset_of_direct_absorption_at_1_per_μm_eV": 3.42, "onset_above_band_gap_eV": 0.76, "onset_of_direct_absorption_at_10_per_μm_eV": 4.09, "direct_absorption_at_589_nm_per_μm": 0, "efficiency_of_an_ideal_solar_cell_0.5_μm_thick_by_direct_absorption_percent": 1.1}, "ground_state": {"method": "r²SCAN", "program": "dft", "energy_above_hull_meV_per_atom": 35, "magnetic_order": "none"}, "notes_on_the_results": {"notes": ["Every transition is moved up by 0.61 eV, which without the coupling would make the least direct gap 3.81 eV, as in HSE06. The coupling narrows r²SCAN's least direct gap by 0.39 eV, to 2.81 eV, which the shift makes 3.42 eV. It narrows r²SCAN's band gap by 0.30 eV, and the same change turns the 2.96 eV in HSE06 into 2.66 eV.", "Some polarisation reaches 1 per μm at 3.42 eV, and at 3.96 eV all of them do, a spread of 0.54 eV. By axis, it is first reached at 3.42 eV across c and 3.96 eV along c.", "Up to 10 eV, the mean ε₂, smoothed, has peaks of 8.3 at 4.7 eV, 6.3 at 5.5 eV and 6.3 at 7.3 eV.", "Sunlight (AM1.5G) offers 4.4 mA/cm² above the band gap of 2.66 eV, of which a film 500 nm thick on a mirror, with no reflection at its front, absorbs 0.5 by direct transitions. With only the radiative loss of a perfect absorber with that gap, a film's efficiency would be 1.1%. With so indirect a gap a real film also absorbs with a phonon's help, as silicon does, and could be far more efficient.", "Without the coupling, by the same functional and shift, absorption would reach 1 per μm at 3.82 eV, which is 0.86 eV above its band gap of 2.96 eV; the spread between polarisations would be 0.59 eV; the index at 589 nm would be 2.34; the Abbe number would be 21.4; a film's efficiency would be 0.1%.", "The remaining notes are on the crystal's structure and ground state.", "Another structure of this formula, a measured one (COD 4002370) in space group Pcca, lies 19 meV per atom below the crystal.", "Without spin–orbit coupling, a wide gap in r²SCAN of an oxide of Bi is typically within about 10% of the measured edge of absorption."]}, "run_times": {"this_property": ["r²SCAN single point, 2 runs (5 atoms): 3 s (150 k-points) and 7 s (588 k-points) on 4 vCPUs (AMD EPYC).", "HSE06 single point with band energies (5 atoms, 180 k-points, bands at 2 k-points): 10 s on 16 vCPUs (AMD EPYC).", "r²SCAN+SOC single point with band energies (5 atoms, 150 k-points, with a search for the band edges over many further k-points): 8 s on 4 vCPUs (AMD EPYC).", "r²SCAN+SOC single point with independent-particle optics (5 atoms, 256 k-points, 55,296-point k-mesh for the optics, 30 empty bands): 15 min on 16 vCPUs (AMD EPYC).", "r²SCAN single point with independent-particle optics (5 atoms, 256 k-points, 55,296-point k-mesh for the optics, 15 empty bands): 2.3 min on 16 vCPUs (AMD EPYC).", "r²SCAN single point with independent-particle optics (5 atoms, 256 k-points, 15 empty bands): 25 s on 4 vCPUs (AMD EPYC).", "Together these used 4.6 vCPU-hours."]}}